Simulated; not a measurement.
{"formula": "Co21Ge2B6", "space_group": "Fm-3m", "property": "orbital make-up of the electronic states", "method": {"name": "r²SCAN, with Löwdin's projections of the states", "program": "our DFT code", "known_error": "In our tests on 61 crystals, our DFT code and VASP agreed within 0.05 eV on a centre and 1 point on a share nine times in ten, but another choice of orbitals often changes a share by 10 to 60% of itself, and typically moves a centre by 0.1 eV, or by 0.3 for an early metal's d and 0.7 for a metal's p."}, "notes": ["Our DFT code projects the states on free atoms' orbitals, made orthogonal by Löwdin's method, and our own script averages over energy, so counts and shares are approximate.", "A shell's centre is the mean energy of the middle 80% of its filled states, over all its element's atoms, and its marks are the means around their 10% and 90% points. Its count includes its share of the bonds, so a formally empty shell has one too.", "Energies are from the Fermi level, and states are counted down to −12 eV, or −17 for Ge 4s, Ge 4p and B 2p. A shell may have gaps between its marks, so its centre is a mean and needn't be a level. Weight in a distant band can pull a mark far out, and the centre too.", "Densities of states are of both spins, and are converged to about 5%, except beside narrow peaks and in dips. Those at the Fermi level are averaged over about 0.1 eV, so beside a steep edge they take in its tail.", "The rest of the states lies in shells that aren't named, such as most elements' outer s, or in no orbital, as between the atoms. Most metals' empty p shells aren't projected on, so their neighbours' counts and shares take in part of that weight.", "The remaining notes are on the crystal's structure and ground state.", "r²SCAN puts the magnetic metals Cr, Fe and Co too low in energy beside many of their compounds, so one that has been made can seem unstable, most of all where that element is among its competing phases.", "r²SCAN can give a metal moments that are too large, or that the real one lacks, and can choose the wrong order."], "structure": {"cell": {"a": 10.384}, "sites": [["Co", "4a", 0, 0, 0], ["Co", "32f", 0.3802, 0.3802, 0.3802], ["Co", "48h", 0, 0.1698, 0.1698], ["Ge", "8c", 0.25, 0.25, 0.25], ["B", "24e", 0.2788, 0, 0]], "relaxed_in": "r²SCAN", "starting_structure": "a calculated one from the Materials Project"}, "values": {"filled_shells": {"Co 3d": {"electrons_per_atom": 7.8, "centre_eV": -2.5, "lower_mark_eV": -4.9, "upper_mark_eV": -0.7}, "Ge 4s": {"electrons_per_atom": 1.4, "centre_eV": -9.74, "lower_mark_eV": -11.4, "upper_mark_eV": -4.7}, "Ge 4p": {"electrons_per_atom": 3.1, "centre_eV": -4.6, "lower_mark_eV": -6.9, "upper_mark_eV": -1.6}, "B 2p": {"electrons_per_atom": 2.8, "centre_eV": -4.67, "lower_mark_eV": -6.9, "upper_mark_eV": -2.0}}, "states_at_the_fermi_level_per_eV_per_atom": 0.78, "mean_states_per_eV_per_atom_in_ranges_from_the_fermi_level": {"−1.5 to 0 eV": 1.14, "−0.3 to 0 eV": 0.99, "0 to 0.3 eV": 0.85, "0 to 1.5 eV": 0.7}, "shares_at_the_fermi_level_percent": {"Co 3d": 87, "B 2p": 5, "Ge 4p": 2, "Ge 4s": 1, "the rest": 6}, "states_at_the_fermi_level_per_eV_per_atom_of_its_element": {"Co 3d": 0.93, "Ge 4s": 0.093, "Ge 4p": 0.17, "B 2p": 0.19}}, "ground_state": {"method": "r²SCAN", "program": "our DFT code", "energy_above_hull_meV_per_atom": 27, "magnetic_order": "ferromagnetic"}, "notes_on_the_results": {"notes": ["Within 1.5 eV of the Fermi level the density of states, per eV and atom and averaged over about 0.1 eV, is highest (1.65) at the lower end of that range. Within 1.5 eV of the Fermi level it is lowest (0.38) at the upper end of that range."]}, "run_times": {"this_property": ["Our DFT code, r²SCAN single point with density of states (29 atoms, 6×6×6 k-mesh, 11×11×11 k-mesh for the density of states, spin-polarised): 94 s on 16 vCPUs (AMD EPYC)."]}}